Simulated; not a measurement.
{"fragment": "SiHI2", "formula": "SiHI2", "covered_by": "Cl*, 6 in the cell, or 4.4 a nm²", "face": "Mo₃Si(110)", "about": "Part of a network of reactions for the thermal atomic layer deposition of Mo3Si on itself. The slab was cut from the crystal at rev-vdW-DF2's lattice (a = 4.891 Å), and is 6.7 Å thick, with its lowest 44% of atoms held and Si outermost. In rev-vdW-DF2 it had the lowest surface energy of 15 endings of 5 low-index faces that aren't polar, each in its smallest cell, at chemical potentials midway between those of the film's equilibria with its two neighbouring solids. In rev-vdW-DF2's tests of this slab with Cl, CO and an adatom, a finer k-mesh than the energies' moved an energy of adsorption by up to 0.008 eV (0.5%), a wider cell (where the site was the same) by 0.005 eV (0.3%), and more held layers by 0.05 eV (3.1%), where the percentages are of those energies' mean size.", "method": "Plane-wave PAW DFT in our DFT code. rev-vdW-DF2 made the structures and vibrations, from starts that learned potentials proposed, and r²SCAN+rVV10, optB88-vdW and RPBE are single points on those structures. optB88-vdW is close kin to rev-vdW-DF2, so their agreement shows little. RPBE has no dispersion, so it binds large fragments too weakly, to the slab and to each other. A star marks what is adsorbed. Energies are electronic, with no zero-point energy unless they say so. PET-MAD ran with D3 dispersion. The slab is Mo48Si24, with its lowest 32 atoms held, in a cell of 1.35 nm² by 22.5 Å, with a dipole correction. Its k-mesh is 2×2 shifted for structures and 3×3 shifted for energies, which are extrapolated from a Gaussian smearing of 0.2 eV. Each energy had a search for lower electronic states. rev-vdW-DF2's also tested for a magnet, and the other methods have spin only where it found one. In a bond or a structure the slab's atoms are marked (s) and the layer's (l), and z is from the slab's highest atom under the layer alone. Atoms count as bonded within 1.22 times the sum of their covalent radii plus 0.1 Å, and hollows of different stacking aren't told apart. Wavenumbers are with the slab held still, so by the reduced mass the stretch of a bond to one of its atoms is too low, by up to about half where that atom is much the lighter. The layer is held still too, so the stretch of a heavy atom's bond to one of its light atoms can be several times too low. The layer's copies are spectators, and whatever the equation names is added to them. Every structure has that same count, which stay whole on the slab but are arranged anew, and its energy is taken against the layer alone, as its own search arranged it, which needn't be the lowest way. What is added can squeeze the spectators into the rest of a small cell, which can cost more than on a wide face at this coverage. Only a metal atom that is added, bare or in a complex, may bond to spectators, and not if one of its ligands is their like. Any other bond to one counts as another species, and so as another step. Whether such a layer would form, or last at a process's temperature, isn't tested here.", "the_layer_alone_in_rev-vdW-DF2": {"copies_by_their_bonds": {"Cl to 1 Mo and 1 Si": 6}}, "known_errors": ["Against 9 binding energies of H, O and small molecules on Ru, Rh and Ir, derived from measurements, the mean absolute error was 0.33 eV (29% of the mean size) in rev-vdW-DF2, 0.49 (43%) in r²SCAN+rVV10, 0.33 (29%) in optB88-vdW and 0.29 (25%) in RPBE. In rev-vdW-DF2, all of them were too strong. RPBE's error is mostly that of NH₃ and two alkanes, which it binds too weakly or not at all. In rev-vdW-DF2, 7 differences between them of over 0.2 eV (0.61 on average) were 25% off, and 100% had the right sign. So rev-vdW-DF2 missed our pass mark (0.2 eV and 25%, with differences under 50% off and 85% right in sign). Trends between faces are barely tested. No measured case had a halogen, a precursor or a large ligand, or was on Mo or a compound.", "That check is of clean faces. Among spectators only two values were checked, water's binding among O on Ru and CO's barrier to burning among O on Rh (with 0.44 of a layer, against the measured 0.5), and the mean absolute error was 0.18 eV (20% of the mean size) in rev-vdW-DF2, 0.33 (37%) in r²SCAN+rVV10, 0.18 (21%) in optB88-vdW and 0.27 (30%) in RPBE. These are too few for a pass.", "A lower arrangement may exist. A fragment that is no step's reactant has seldom had such a start.", "Of 161 random states and tops on covered faces, a search twice as long from another seed found one lower by over 0.1 eV for 29 (18%), by 1.12 eV at most, and only a higher one for 25. It found one for 1 of the 2 that had none.", "In 14 random cases with no spin in the narrower cells, VASP's r²SCAN+rVV10 gave the saddles' heights over their two ends within 0.008 eV of this program's on average (1.0% of their mean size), and 0.04 eV at worst."], "search": "The learned potential PET-MAD relaxed 64 starts, and then 32 changes to the lowest. Some were set aside, as it bonded to a spectator (10 starts); it broke up (2 starts); a spectator rose out of contact with the slab (1 start). Another learned potential relaxed the lowest again. DFT relaxed 5 of the proposed structures.", "reaction": "2 HI(g) + SiH4(g) → SiHI2* + 2.5 H2(g)", "its_energy_eV": {"covered": {"rev-vdW-DF2": -3.37, "r²SCAN+rVV10": -3.37, "optB88-vdW": -3.46, "RPBE": -2.0, "range": "1.46 eV, 48% of their mean size (0.09 eV without RPBE)", "signs": "agree"}}, "in_rev-vdW-DF2": {"bonded": "I to 1 Mo (×2); Si to 1 Mo", "bonds_to_the_slab_Å": {"I1–Mo(s)": [2.92], "Si2–Mo(s)": [2.47], "I4–Mo(s)": [2.94]}, "own_bonds_Å": {"I1–Si2": 2.66, "Si2–H3": 1.5, "Si2–I4": 2.67}, "bader_charge_e": -0.17, "bader_charges_e": {"I1": -0.33, "Si2": 1.11, "H3": -0.61, "I4": -0.34}, "work_function_eV": {"the_layer_alone": 5.11, "with_it": 5.12}, "wavenumbers_cm-1": "38 47 55 76 91 99 214 220 283 606 612 2082", "to_the_nearest_spectators_Å": ["I1–Cl(l) 3.77", "Si2–Cl(l) 4.12", "I4–Cl(l) 4.29"], "structure_Å": "I1 0.00 0.00 2.41; Si2 2.61 0.08 1.90; H3 3.08 0.75 3.16; I4 3.42 -2.41 2.44; Mo(s) -0.29 0.21 -0.49; Mo(s) 2.87 0.44 -0.53; Mo(s) 3.71 -2.60 -0.48; Cl(l) -0.98 3.60 1.91; Cl(l) 4.98 3.44 2.19; Cl(l) 6.42 -5.36 1.68"}, "notes": ["So that value says nothing of the layer's effect, and isn't given."], "run_times": ["a search for a fragment's layers with the learned potential PET-MAD (92 atoms): 3,029 s on 16 vCPUs (AMD EPYC).", "anneals by molecular dynamics, and relaxations with a learned potential, and not DFT (78 atoms): 100 s on one shared H100.", "relaxations with a learned potential, and not DFT, 2 runs (78 to 82 atoms): 1 s each on one shared H100.", "rev-vdW-DF2 relaxation of a slab in our DFT code, 10 runs (78 to 82 atoms): 60 to 362 s each on 16 vCPUs (AMD EPYC, Intel Xeon).", "rev-vdW-DF2 single point on a slab in our DFT code, with a search for lower electronic states, 4 runs (78 to 82 atoms): 28 to 355 s each on 16 vCPUs (AMD EPYC, Intel Xeon).", "a search for a fragment's poses with the learned potential PET-MAD (76 atoms): 358 s on 16 vCPUs (AMD EPYC).", "a search for a fragment's poses among spectators with the learned potential PET-MAD (82 atoms): 357 s on 16 vCPUs (AMD EPYC).", "r²SCAN+rVV10 single point on a slab in our DFT code, with a search for lower electronic states, 2 runs (78 to 82 atoms): 134 to 302 s each on 16 vCPUs (AMD EPYC, Intel Xeon).", "optB88-vdW single point on a slab in our DFT code, with a search for lower electronic states, 2 runs (78 to 82 atoms): 49 to 61 s each on 16 vCPUs (AMD EPYC).", "RPBE single point on a slab in our DFT code, with a search for lower electronic states, 2 runs (78 to 82 atoms): 48 to 51 s each on 16 vCPUs (AMD EPYC).", "rev-vdW-DF2 force constants of an adsorbate by finite differences in our DFT code (82 atoms): 597 s on 16 vCPUs (Intel Xeon)."]}